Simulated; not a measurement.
{"formula": "Na3CeSb3Se8", "space_group": "R-3m", "property": "orbital make-up of the electronic states", "method": {"name": "r²SCAN+rVV10, with Löwdin's projections of the states", "program": "our DFT code", "known_error": "In our tests on 61 crystals, our DFT code and VASP agreed within 0.05 eV on a centre and 1 point on a share nine times in ten, but another choice of orbitals often changes a share by 10 to 60% of itself, and typically moves a centre by 0.1 eV, or by 0.3 for an early metal's d and 0.7 for a metal's p."}, "notes": ["Our DFT code projects the states on free atoms' orbitals, made orthogonal by Löwdin's method, and our own script averages over energy, so counts and shares are approximate.", "A shell's centre is the mean energy of the middle 80% of its filled states, over all its element's atoms, and its marks are the means around their 10% and 90% points. Its count includes its share of the bonds, so a formally empty shell has one too.", "Energies are from the valence-band top, and states are counted down to −12 eV, or −17 for Ce 5d, Sb 5s, Sb 5p and Se 4p. A shell may have gaps between its marks, so its centre is a mean and needn't be a level. Weight in a distant band can pull a mark far out, and the centre too.", "The shares of the highest filled and the lowest empty state are means over any states that are degenerate with them. Those within 0.3 eV can differ, since a flatter band nearby can outweigh that state.", "The rest of the states lies in shells that aren't named, such as most elements' outer s, or in no orbital, as between the atoms. Most metals' empty p shells aren't projected on, so their neighbours' counts and shares take in part of that weight.", "The d shell of Ce is wide enough to take in part of the neighbours' states, so its weight in the filled states can be too high.", "These states are calculated without spin–orbit coupling, which would split Ce 4f, Sb 5p and Se 4p.", "The remaining notes are on the crystal's structure and ground state.", "r²SCAN leaves the 4f electron of trivalent Ce at the Fermi level, which can make an insulator a metal. A partly filled 4f shell has several states in r²SCAN, and a calculation can end in one that is up to 0.1 eV per atom above the lowest.", "Without spin–orbit coupling, a narrow gap in r²SCAN+rVV10 of a compound of Sb, Te, Hg or Tl can be too wide as well as too narrow."], "caution": "The crystal's structure or ground state is in some doubt; see the notes after the results.", "structure": {"cell": {"a": 8.245, "c": 20.727}, "sites": [["Na", "9d", 0.5, 0, 0.5], ["Ce", "3a", 0, 0, 0], ["Sb", "9e", 0.5, 0, 0], ["Se", "6c", 0, 0, 0.2541], ["Se", "18h", 0.1663, 0.8337, 0.0769]], "relaxed_in": "r²SCAN+rVV10", "starting_structure": "a calculated one from the Alexandria database"}, "values": {"filled_shells": {"Ce 5d": {"electrons_per_atom": 2.2, "centre_eV": null, "lower_mark_eV": null, "upper_mark_eV": -0.8}, "Ce 4f": {"electrons_per_atom": 1.0, "centre_eV": -0.9, "lower_mark_eV": -1.8, "upper_mark_eV": -0.2}, "Sb 5s": {"electrons_per_atom": 1.9, "centre_eV": -7.95, "lower_mark_eV": -12.2, "upper_mark_eV": -0.5}, "Sb 5p": {"electrons_per_atom": 2.3, "centre_eV": null, "lower_mark_eV": null, "upper_mark_eV": -2.5}, "Se 4p": {"electrons_per_atom": 4.7, "centre_eV": -2.12, "lower_mark_eV": -4.4, "upper_mark_eV": -0.7}}, "shares_within_0.3_eV_of_the_valence_band_top_percent": {"Se 4p": 69, "Sb 5s": 18, "Ce 4f": 7, "Ce 5d": 3, "Sb 5p": 1, "the rest": 3}, "shares_within_0.3_eV_of_the_conduction_band_bottom_percent": {"Ce 4f": 96, "Se 4p": 3, "Sb 5p": 1, "the rest": 1}, "shares_of_the_highest_filled_state_percent": {"Se 4p": 68, "Sb 5s": 17, "Ce 4f": 13, "the rest": 2}, "shares_of_the_lowest_empty_state_percent": {"Ce 4f": 97, "Sb 5p": 2, "Se 4p": 1, "the rest": 1}}, "ground_state": {"method": "r²SCAN+rVV10", "program": "our DFT code", "energy_above_hull_meV_per_atom": 55, "magnetic_order": "none"}, "notes_on_the_results": {"notes": ["Part of Ce 5d lies far down, among the s bands, which pull its lower mark down to −12.2 eV, and can pull its centre too, which comes out at −3.39 eV, so neither is given as a value.", "Part of Sb 5p lies far down, among the s bands, which pull its lower mark down to −10.7 eV, and can pull its centre too, which comes out at −4.17 eV, so neither is given as a value.", "The remaining notes are on the crystal's structure and ground state.", "Its Ce comes out tetravalent, with no moment, which is doubtful in a compound without N, O, F or Cl: in our tests Ce was trivalent in all 30 such compounds that had a gap and a measured structure, though most of their formulas ask for that. So the real crystal, if it exists, may have moments on Ce, and then a narrower gap or none, whatever the method's usual error."]}, "run_times": {"this_property": ["Our DFT code, r²SCAN+rVV10 single point with density of states (15 atoms, 5×5×5 k-mesh, 8×8×8 k-mesh for the density of states): 67 s on 16 vCPUs (Intel Xeon)."]}}